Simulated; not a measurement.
{"formula": "Ag2VF8", "space_group": "C2/m", "property": "lattice thermal conductivity", "of": {"temperature_K": 300}, "method": {"name": "harmonic phonons by finite displacements in r²SCAN+rVV10", "program": "Our DFT code for the forces and phonopy 4.13 for the interpolation, with our own scripts for the force constants and sums", "known_error": "In our tests of r²SCAN, 11 of 136 crystals with a measured structure had an imaginary mode, and in 7 crystals whose lowest mode was at 20i to 73i cm⁻¹, VASP's lay within 9 cm⁻¹ of it."}, "notes": ["The electrons are smeared by 0.15 eV, which weakens any anomaly that comes from the Fermi surface.", "The k-points can move a metal's low modes far: in our tests a denser mesh raised one by half in one metal, and made a large imaginary one real in another.", "The spectrum is that of this magnetic state, and weak moments that the real metal lacks could hide an instability.", "Wavevectors q are in the reciprocal axes of the conventional cell.", "The remaining notes are on the crystal's structure and ground state.", "Without a U, r²SCAN+rVV10 can turn an insulating oxide or halide with moments into a metal.", "r²SCAN+rVV10 can give a metal moments that are too large, or that the real one lacks, and can choose the wrong order."], "caution": "Some of these results are doubtful; see the notes after them.", "values": {"conductivity_W_per_m_K": null}, "structure": {"cell": {"a": 9.34, "b": 7.376, "c": 4.392, "beta": 105.76}, "sites": [["Ag", "4i", 0.3576, 0, 0.6768], ["V", "2a", 0, 0, 0], ["F", "4i", 0.1196, 0, 0.7487], ["F", "4i", 0.392, 0, 0.2007], ["F", "8j", 0.1145, 0.1713, 0.2353]], "relaxed_in": "r²SCAN+rVV10", "starting_structure": "a calculated one from the Alexandria database"}, "ground_state": {"method": "r²SCAN+rVV10", "program": "our DFT code", "energy_above_hull_meV_per_atom": 41, "magnetic_order": "ferromagnetic", "kind_of_order_is_decided_in_this_method": false}, "notes_on_the_results": {"notes": ["No conductivity was calculated, since the Boltzmann equation needs every phonon to be real.", "There are imaginary modes at 3 of the 6 wavevectors that were calculated. The lowest calculated mode is 66i cm⁻¹ at q = (0, 0, 1/2). It has 100% of its kinetic energy on F. F moves furthest. So in r²SCAN the crystal would distort at 0 K, but that functional can invent such a mode in a magnetic metal. In our test it gave a stable ferromagnet (hcp Co) a mode of about 250i cm⁻¹ in two codes, where PBEsol has a real one at 266 cm⁻¹.", "The remaining notes are on the crystal's structure and ground state.", "The crystal's relaxation moved far from the starting structure.", "The magnetic order is undecided, since the lowest states are too close to rank with confidence."]}, "run_times": {"this_property": ["Our DFT code, r²SCAN+rVV10 single point, 122 runs (spin-polarised): from 12 s (11 atoms, 480 k-points) to 4.8 min (22 atoms, 560 k-points) on 16 vCPUs, summing to 2.9 h.", "phonopy, phonon spectrum and thermal properties from given force constants (11 atoms): 2 s on 4 vCPUs (AMD EPYC).", "phonopy, phonon density of states from given force constants (11 atoms): 2 s on 4 vCPUs (AMD EPYC).", "Together these used 46 vCPU-hours."]}}